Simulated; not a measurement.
{"formula": "HfNbPt4", "space_group": "C2/m", "property": "optical response and colour of a metal", "method": {"name": "r²SCAN", "program": "dft", "known_error": "In our tests on 21 metals, its reflectance near 633 nm missed the measured one by 4 percentage points in the median, but by 19 to 28 in copper, TiN and AuAl₂, and in an earlier test by 38 in VN."}, "notes": ["The spectrum is that of independent particles, without local fields or spin–orbit coupling. The free electrons' damping isn't calculated, but taken as 0.1 eV. The transitions between bands are smeared by 0.1 eV, and their lifetimes, which would smooth peaks and dips, are left out.", "A reflectance is a flat surface's at normal incidence, and the colour is that of its mirror reflection in daylight. They and ε are means over polarisations. The film is free-standing and has that mean ε, and the sunlight is AM1.5G. The sphere is far smaller than the wavelength, and a value for a range is a mean over photon energy.", "The lowest plasmon is taken as the first energy at which ε₁ rises through zero with an ε₂ under 2, or under 5 if that zero is sharp. The strongest peak of energy loss can lie far higher. Over 8 eV ε₁ often grazes zero, so the plasmon can be many eV wide, and another zero could have counted. Its energy hasn't been tested against measurement."], "values": {"unscreened_plasma_energy_of_free_electrons_eV": 4.54, "least_unscreened_plasma_energy_over_polarisations_eV": 3.93, "polarisation_of_plasmon_and_onset": "in the direction in which the crystal conducts best", "lowest_plasmon_eV": 12.13, "interband_onset_eV": null, "reflectance_percent": {"450 nm": 50, "550 nm": 48, "633 nm": 45, "650 nm": 45}, "permittivity_at_633_nm": {"ε1": 16, "ε2": 15}, "interband_ε2": {"0.5 eV": 14, "0.75 eV": 14, "1 eV": 17, "1.25 eV": 16, "1.5 eV": 14, "2 eV": 15, "3 eV": 25, "5 eV": 13}, "colour_CIELAB": {"L*": 75, "a*": -2, "b*": -2, "C*": 3}, "sunlight_absorbed_by_an_opaque_piece_percent": 50, "daylight_through_a_10_nm_film_percent": 22, "width_of_hyperbolic_range_eV": 0.0, "absorption_of_a_small_sphere_in_water_um2_per_um3": {"400 to 700 nm": 6.9, "700 to 1350 nm": 5.1}, "mean_interband_ε2_from_800_to_2500_nm": 15}, "structure": {"cell": {"a": 9.203, "b": 3.426, "c": 6.844, "beta": 111.83}, "sites": [["Hf", "2a", 0, 0, 0], ["Nb", "2c", 0, 0, 0.5], ["Pt", "4i", 0.3379, 0, 0.1777], ["Pt", "4i", 0.3405, 0, 0.6628]], "relaxed_in": "r²SCAN", "starting_structure": "a calculated one from the Alexandria database"}, "ground_state": {"method": "r²SCAN", "program": "dft", "energy_above_hull_meV_per_atom": 58, "magnetic_order": "none"}, "notes_on_the_results": {"notes": ["The free electrons' plasma energy is 4.54 eV (4.8 along b, 4.8 at 5° from c and 3.9 nearly perpendicular to the bc plane). The plasmon is given for light polarised in the direction in which the crystal conducts best. That polarisation's ε₁ first rises through zero at 0.86 eV, but with an ε₂ of 23 that is too damped to count as a plasmon. The lowest zero that is sharp, or has little loss, is the plasmon at 12.13 eV.", "Up to 8 eV, the mean ε₂ of the transitions between bands has local peaks of 17 at 1.1 eV and 30 at 3.4 eV. For light polarised in the direction in which the crystal conducts best, the ε₂ of the transitions between bands is already over 1 at 0.3 eV, the lowest energy that is looked at, so no onset is given. A clear window, in which it stays under 1 just above the plasmon, is looked for only where the plasmon lies under 5 eV.", "The absorption of a small sphere of it in water has no strong, clear peak between 0.5 and 5 eV, but rises to 42 μm² per μm³ by 5 eV. The sphere's plasmon needs ε₁ near −3.5 and a small ε₂.", "From 3.44 eV to 3.77 eV, ε₁ is negative for one polarisation and positive for another, and that is the widest of several such stretches. But to count as hyperbolic it has to be larger in size than ε₂ in both, and no such range is 0.05 eV wide. Within that stretch it comes nearest at 3.63 eV, where ε is −2.6 + 29i along a and 2.0 + 24i along b."]}, "run_times": {"this_property": ["r²SCAN single point with independent-particle optics (6 atoms, 750 k-points, 118 bands, k·p interpolation between the k-points): 3.0 min on 4 vCPUs (AMD EPYC)."]}}